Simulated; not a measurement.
{"material": "amorphous Bi₅₈Pb₂₁Te₂₁ oxide", "family": "optical oxide films and glasses", "design": {"base": "Bi", "second": "Te", "second_percent": 21, "third": "Pb", "third_percent": 21, "fourth": null, "fourth_percent": 0}, "nominal_atomic_percent": {"Bi": 23.2, "O": 60.0, "Pb": 8.4, "Te": 8.4}, "method": "One cell of this glass, which learned potentials quenched from the melt and DFT then relaxed. One cell's values scatter about the glass's. Springs kept the hot anions from pairing. So fast a quench leaves more disorder than a real glass has, and the composition may really crystallise or unmix. VASP then calculated the cells in r²SCAN+rVV10 at one k-point, without spin. A cell counts as relaxed if no force is over 0.15 eV/Å. A learned potential proposes how the ions follow a strain or a field, and directions in which it slides are pinned. That can leave one cell's modulus a fifth too high. The moduli are Voigt's averages, an upper bound. Neighbours are counted within 1.32 times the cation's usual distance to its three nearest anions, and their means are over the cations. The mean bond length averages each kind of bond's median. The formation energy is from the elements' crystals and molecules, whose runs had their own cutoff and k-meshes, with no correction. The electrons' responses are plain r²SCAN's. ε∞ and the Born charges are from our DFT code, by perturbation theory on a 3×3×3 mesh, and the ions' part of κ from its r²SCAN+rVV10 forces at one k-point. For the charges and the ions' part, our DFT code first relaxed each cell's atoms and volume again, in r²SCAN+rVV10. ε∞, the other values and any relaxed structure shown are of the cells as VASP had relaxed them. The spectrum is VASP's, of independent electrons on a 2×2×2 mesh, with the empty bands raised by HSE06's shift. Tauc's line is fitted where α is 30,000 to 200,000 per cm, and no gap is given where it ends well below the cells' lowest transitions. The index is at 633 nm, from our DFT code's ε∞, with that spectrum's dispersion.", "check_against_measurements": {"summary": "Against measurements on dense films and bulk glasses of oxides and oxynitrides, this method's mean error, and its root-mean-square error in a change, were: density 1% low and 5% (45 cases); Young's modulus 18% low and 21% (29 cases); index 1% high and 3% (34 cases); dielectric constant κ 3% low and 37% (76 cases); Tauc gap 13% low and 23% (31 cases, and 1 with no value). Over amorphous materials of all sorts, they were 1% high and 2% for 50 bond lengths, and 1% high and 13% for 53 coordination numbers. No formation energy or thermal conductivity was compared. Those cases had ε∞, the Born charges and the forces from VASP, so the index and κ with our DFT code's haven't been compared with measurements.", "properties": {"density": {"bar": "met", "least_change_taken_as_resolved": "12%"}, "Young's modulus": {"bar": "missed, with an error in a change of 21% (23% among films), against a bar of 11% and 64% for predicting no change", "least_change_taken_as_resolved": "26%"}, "refractive index": {"bar": "missed, with an error in a change of 4.1% among films, against a bar of 3.5% and 19% for predicting no change", "least_change_taken_as_resolved": "7%"}, "dielectric constant κ": {"bar": "missed, with an error in a change of 37% (45% among films), against a bar of 15% and 90% for predicting no change", "least_change_taken_as_resolved": "57%"}, "Tauc gap": {"bar": "missed, with an error in a change of 23%, against a bar of 9% and 39% for predicting no change", "least_change_taken_as_resolved": "26%"}, "mean bond length": {"bar": "missed, with an error in a change of 2.7% among films, against a bar of 2% and 22% for predicting no change", "least_change_taken_as_resolved": "4%"}, "mean coordination number": {"bar": "missed, with an error in a change of 13% (15% among films), against a bar of 10% and 69% for predicting no change", "least_change_taken_as_resolved": "17%"}}}, "doubts": ["Our DFT code's relaxation rearranged it, moving an atom by 1.9 Å, so the ions' part of its κ is of a different structure from its other values."], "atoms_in_the_cell": {"Bi": 24, "O": 61, "Pb": 9, "Te": 8}, "density_g_per_cm3": 7.855, "youngs_modulus_gpa": null, "mean_coordination": 4.829, "mean_bond_length_angstrom": 2.282, "formation_energy_ev_per_atom": -1.248, "static_dielectric_constant": 25.85, "refractive_index": 2.349, "tauc_gap_ev": 3.096, "bulk_modulus_gpa": null, "shear_modulus_gpa": null, "electronic_dielectric_constant": 5.093, "hse06_gap_between_levels_at_gamma_ev": 3.3, "failures": [], "structure_from_the_learned_potential": {"cubic_cell_side_angstrom": 12.639, "positions_angstrom": {"Bi": [[1.785, 5.651, 11.2], [11.195, 1.215, 6.398], [12.096, 4.467, 4.17], [3.886, 11.833, 9.767], [4.063, 10.452, 6.07], [0.666, 1.738, 10.121], [6.564, 8.719, 9.55], [3.547, 8.526, 12.043], [9.788, 9.4, 11.219], [11.26, 3.672, 12.171], [7.42, 11.213, 5.359], [0.686, 11.275, 4.285], [6.466, 11.511, 11.742], [4.47, 10.513, 2.526], [2.687, 5.298, 5.244], [0.226, 4.192, 7.824], [11.24, 6.871, 9.588], [9.311, 11.677, 8.768], [9.453, 5.122, 7.257], [5.919, 4.567, 2.294], [0.804, 11.623, 7.666], [7.352, 8.494, 0.77], [6.14, 0.98, 7.511], [9.344, 2.256, 3.1]], "O": [[2.992, 10.813, 4.309], [2.793, 5.498, 7.607], [0.758, 10.209, 6.126], [11.957, 9.02, 12.473], [0.495, 0.301, 6.022], [1.93, 2.389, 3.107], [3.979, 1.491, 9.8], [11.125, 12.203, 7.729], [8.249, 7.537, 8.37], [4.507, 5.587, 3.377], [0.194, 3.696, 10.658], [2.157, 1.749, 11.896], [5.187, 10.164, 10.644], [8.933, 0.005, 3.024], [3.711, 3.229, 5.288], [4.649, 2.61, 2.597], [8.553, 6.328, 5.44], [10.495, 11.289, 10.655], [6.67, 3.044, 11.229], [10.146, 9.6, 8.346], [1.293, 7.283, 5.729], [2.001, 7.143, 0.231], [1.824, 2.916, 8.58], [0.954, 4.108, 5.724], [0.202, 9.128, 3.72], [7.949, 0.212, 6.802], [3.733, 3.953, 10.803], [11.952, 2.238, 8.089], [11.309, 2.068, 3.773], [0.718, 6.583, 9.435], [11.604, 1.557, 11.72], [10.683, 6.948, 7.391], [11.008, 11.385, 4.554], [2.991, 11.773, 7.341], [8.712, 10.06, 0.264], [10.584, 4.96, 9.223], [4.497, 12.537, 11.809], [1.467, 5.28, 3.34], [11.339, 11.675, 1.735], [7.006, 7.818, 11.432], [5.19, 5.329, 0.531], [12.006, 6.18, 11.885], [2.536, 9.831, 1.256], [9.87, 7.345, 0.688], [11.542, 6.675, 4.298], [10.132, 2.23, 1.213], [7.925, 10.172, 10.171], [7.62, 9.879, 7.057], [10.938, 4.154, 6.164], [7.474, 2.66, 8.47], [0.012, 3.697, 1.134], [5.868, 9.994, 4.266], [2.211, 9.719, 10.994], [7.199, 6.537, 3.006], [8.517, 0.92, 10.48], [9.498, 4.763, 3.197], [5.867, 12.169, 9.01], [3.411, 6.927, 10.388], [4.46, 8.413, 2.612], [5.966, 10.14, 0.717], [5.525, 12.017, 5.953]], "Pb": [[0.987, 10.74, 12.508], [9.895, 0.226, 12.391], [2.243, 4.186, 1.616], [12.524, 1.485, 1.835], [2.477, 7.526, 8.337], [5.654, 5.266, 11.075], [3.861, 3.611, 8.394], [5.523, 7.444, 4.345], [2.182, 7.816, 2.501]], "Te": [[9.056, 6.524, 3.633], [10.045, 11.107, 2.947], [4.003, 2.054, 11.62], [12.322, 8.13, 5.299], [3.555, 1.917, 3.959], [9.187, 8.555, 7.081], [11.729, 7.354, 0.728], [8.204, 2.754, 10.188]]}}, "structure_relaxed_by_dft": {"cubic_cell_side_angstrom": 12.335, "positions_angstrom": {"Bi": [[1.646, 5.448, 10.96], [10.833, 1.12, 6.064], [11.785, 4.304, 3.862], [3.641, 11.557, 9.538], [4.114, 10.165, 5.995], [0.589, 1.689, 9.967], [6.351, 8.538, 9.18], [3.491, 8.367, 11.776], [9.647, 9.134, 11.097], [10.834, 3.655, 12.078], [7.4, 10.914, 5.252], [0.773, 11.025, 4.116], [6.358, 11.366, 11.291], [4.457, 10.393, 2.386], [2.604, 5.166, 5.163], [0.089, 4.002, 7.553], [10.75, 6.545, 9.371], [9.13, 11.334, 8.591], [9.005, 4.767, 6.985], [5.96, 4.39, 2.076], [0.742, 11.365, 7.475], [7.019, 8.264, 0.761], [6.089, 1.042, 7.352], [8.999, 2.196, 3.023]], "O": [[3.018, 10.428, 4.23], [2.627, 5.373, 7.435], [0.813, 9.897, 5.956], [11.696, 8.863, 0.008], [0.551, 0.302, 5.766], [2.192, 2.531, 3.033], [3.769, 1.492, 9.621], [10.847, 11.687, 7.31], [8.016, 7.216, 8.163], [4.295, 5.219, 3.039], [0.077, 3.664, 10.43], [2.035, 1.714, 11.739], [4.982, 9.937, 10.329], [8.681, 12.253, 2.866], [3.788, 3.156, 5.35], [5.003, 2.29, 2.869], [8.231, 6.225, 5.264], [10.381, 11.017, 10.476], [6.276, 2.729, 10.794], [9.977, 9.169, 8.269], [1.117, 7.04, 5.686], [1.903, 7.069, 0.396], [1.704, 2.759, 8.341], [0.932, 3.875, 5.495], [0.131, 8.867, 3.575], [7.938, 0.293, 6.666], [3.494, 3.909, 10.564], [11.556, 2.017, 7.868], [11.061, 1.982, 3.403], [0.573, 6.406, 9.206], [11.392, 1.545, 11.795], [10.381, 6.635, 7.172], [10.788, 11.148, 4.407], [3.017, 11.551, 7.188], [8.508, 9.847, 0.387], [10.076, 4.604, 8.94], [4.333, 12.315, 11.619], [1.386, 5.392, 3.2], [11.12, 11.455, 1.631], [6.692, 7.569, 11.085], [5.191, 5.324, 0.382], [11.699, 6.052, 11.703], [2.549, 9.813, 1.32], [9.685, 7.167, 0.87], [11.087, 6.538, 4.2], [9.223, 2.422, 1.007], [7.733, 9.905, 9.989], [7.499, 9.67, 7.052], [10.543, 3.804, 5.897], [7.505, 2.786, 8.219], [12.271, 3.665, 1.297], [5.87, 9.621, 4.268], [2.125, 9.551, 10.688], [6.988, 6.293, 2.847], [8.458, 0.949, 10.104], [9.31, 4.719, 3.05], [5.738, 11.929, 8.871], [3.353, 6.777, 10.155], [4.65, 8.26, 2.297], [5.795, 10.012, 0.585], [5.512, 11.802, 5.761]], "Pb": [[0.939, 10.635, 12.207], [9.567, 0.24, 12.212], [2.523, 4.386, 1.624], [0.302, 1.44, 1.668], [2.276, 7.419, 8.132], [5.43, 5.288, 10.592], [3.742, 3.489, 8.18], [5.373, 7.251, 4.164], [2.237, 7.743, 2.598]], "Te": [[8.867, 6.471, 3.509], [9.858, 10.766, 2.807], [3.893, 2.036, 11.435], [11.925, 7.984, 5.201], [3.627, 1.825, 4.035], [9.018, 8.237, 6.926], [11.552, 7.18, 0.887], [7.98, 2.764, 10.034]]}}, "notes_on_the_results": {"why_null": "Values of youngs_modulus_gpa, bulk_modulus_gpa and shear_modulus_gpa that aren't known to be sound are left out."}, "run_times": ["r²SCAN response to a field in our DFT code, 8 runs (102 to 105 atoms): 45 to 51 s each on one H100.", "r²SCAN+rVV10 relaxation in our DFT code, 4 runs (102 to 105 atoms): 137 to 541 s each on 8 vCPUs (AMD EPYC, Intel Xeon).", "r²SCAN+rVV10 force constants in our DFT code, along moves proposed by the learned potential PET-MAD-S 1.6, 4 runs (102 to 105 atoms): 169 to 464 s each on 8 vCPUs (AMD EPYC, Intel Xeon)."]}